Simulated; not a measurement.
{"film": "amorphous In–Ga–Zn oxide (In:Ga:Zn = 3:1:2)", "defect": "an oxygen vacancy", "method": "Plane-wave PAW DFT in VASP 6.6.1, with the potentials In_d, Ga_d_GW, Zn, O and H, at 450 eV, in a periodic amorphous cell of about 72 metal atoms, made self-consistent at the one k-point (¼, ¼, ¼). Each run begins with a rough one in PBEsol, which in a charged cell gives a BRMIX warning, as it starts from neutral atoms. Every run is a single point at a structure that r²SCAN relaxed in our DFT code, in a cell that a learned potential had quenched. A defect's structure is a minimum from a search about one site. It needn't be the lowest there, nor its charge the stable one. The cell has one defect for about 100 O, and a uniform background cancels any charge. Its O are matched to the perfect film's by the least movement, which also names any vacant site, and a distance from the defect is from the nearest of that site and its H. The O K edge is the absorption of X-rays by one O's 1s electron, in the dipole approximation, as the mean of three polarisations. The cell is made self-consistent, without spin, with a whole 1s electron or half of one taken from that O and from the cell, in the meta-GGA r²SCAN or LAK. With that density held, the empty levels are found at four special k-points. A line's energy is its level, plus the cost in total energy of the whole hole in the same functional, plus one constant for each method, which puts crystalline ZnO's highest peak at 537.6 eV, the median of seven published spectra, which span 1.1 eV. Lines are Gaussians, 1 eV wide at half height, and there are no vibrations or excitations of a second electron. Everything is for 528 to 548 eV. The edge is where the cross-section first reaches 0.25 Mb, the mean energy is weighted by it, and a peak is a maximum that stands out by 3% of the highest. An initial-state shift is the depth of r²SCAN's 1s level with no hole, less the mean in the perfect cell. For that, the levels of the half of the atoms that lie furthest from the defect are aligned with the perfect cell's. The O is the hydroxyl's, or at a vacancy the one within 4 Å whose level the vacancy changes most, up or down. It's compared with the O at the same site of the perfect film. A film's spectrum would be the mean over all its O. The initial-state shifts aren't corrected for the charged defect's periodic images or background. In, Ga and Zn count as bonded to O within 2.65, 2.35 and 2.5 Å, and to H within 2.45, 2.2 and 2.25, and H to O within 1.3.", "film's_making": "The film is modelled by 7 cubic, periodic and stoichiometric cells of 168 atoms, with no surface and no hydrogen of their own. A learned potential cooled each from a melt, at 10 K/ps from 1,900 to 700 K, at no pressure. 1 more of this film's cells was dropped for beginning to crystallise. r²SCAN relaxed the cells to zero pressure, though a cube keeps a shear stress of about 1 GPa, and aged them: it put a vacancy (neutral, and +2) or a proton at each O, or a hydride beside each metal atom, relaxed, undid that and relaxed again, and kept any form that was over 0.04 eV lower with no O–O or metal–metal bond. A wider search can still find lower ones. A sputtered or ALD film isn't made so, and its structure may differ.", "known_errors": "At three sites in r²SCAN with a whole hole, a 3×3×3 mesh in place of the four k-points changed the cross-section by 1% on average, and moved the edge and peaks by at most 0.1 eV, though a faint peak can come or go. No larger cell was tried, and no second code has repeated a spectrum.", "lab_check": "Six measured peaks of crystalline β-Ga₂O₃, In₂O₃ and Mg(OH)₂ were compared with our nearest ones. On the scale that we had fixed beforehand, from the highest peaks of ZnO and MgO, r²SCAN's with a whole hole were 1.0 eV off on average, or 30% of the peaks' spacing, which misses our bar of 15%. That matched different peaks of MgO, so after seeing the spectra we set the scale here on ZnO alone. On it the miss is 0.5 eV (15%) with a whole hole in either functional, which is no fresh test. Half a hole does as well on the oxides, but gives no separate first peak in the hydroxide. The heights weren't checked, and we found no measured spectrum of a film like these or of a defect.", "series": "O K edges: oxygen vacancies in amorphous In–Ga–Zn oxide (In:Ga:Zn = 3:1:2)", "cell": {"name": "cell 7, site 76", "atoms_with_no_defect": "In36 Ga12 Zn24 O96", "side_Å": 12.89, "film's_density_g/cm³": 6.19}, "charge": "+2", "metals_about_the_vacant_site_in_the_perfect_film": "In2Zn", "atoms_within_4_Å_of_the_defect_or_described_below,_by_their_numbers_in_this_cell,_xyz_in_Å": "the vacant site: 0.00 0.00 0.00; Zn 50: -1.40 -1.43 0.79; In 0: 0.66 1.21 1.81; O 131: 1.88 -0.42 1.38; In 1: 2.29 -0.22 -0.76; O 117: -1.17 0.29 2.16; O 99: -1.71 0.55 -1.81; O 126: -0.26 2.60 0.45; O 123: -0.81 -2.34 -1.00; Zn 55: -0.71 -0.95 -2.46; O 108: 1.79 1.79 -1.37; O 75: 1.17 -0.45 -2.65; In 18: -0.69 2.37 -1.66; O 80: -3.19 -0.75 0.65; O 159: 1.77 -3.08 0.64; In 15: -2.97 1.28 1.61; O 73: -1.05 -2.72 2.14; O 90: 2.41 2.43 1.40; In 14: -3.68 0.00 -1.30", "about_this_form": ["The film doesn't go back once this defect is undone, so its changes include a lasting rearrangement."], "O": "atom 117", "is": "the most changed O within 4 Å", "neighbours_(and_how_many_O_each_metal_has)": "Zn at 2.05 Å (4 O), In at 2.08 Å (5 O), In at 2.13 Å (5 O), Zn at 2.21 Å (4 O)", "from_the_defect_Å": 2.48, "in_the_perfect_film": "Zn at 1.95 Å (4 O), In at 2.05 Å (5 O), In at 2.06 Å (6 O)", "moved_from_there_Å": 0.49, "initial-state_shift_in_r²SCAN_eV": 0.29, "of_which_the_change_from_the_perfect_film_eV": 0.71, "absorption_in_the_perfect_film": {"cross-section_in_Mb_at_every_0.5_eV_from_528_eV": {"r²SCAN, whole hole": "0.00 0.00 0.00 0.00 0.01 0.04 0.10 0.23 0.46 0.65 0.74 0.84 0.88 0.75 0.67 0.72 0.83 0.90 0.82 0.71 0.65 0.60 0.55 0.53 0.53 0.52 0.42 0.32 0.28 0.29 0.32 0.33 0.32 0.33 0.35 0.37 0.38 0.38 0.38 0.39 0.40", "r²SCAN, half a hole": "0.00 0.00 0.00 0.01 0.04 0.08 0.15 0.27 0.42 0.55 0.72 0.94 0.96 0.80 0.71 0.76 0.91 1.02 1.02 0.96 0.85 0.75 0.72 0.73 0.72 0.62 0.47 0.39 0.37 0.39 0.41 0.39 0.37 0.38 0.41 0.42 0.42 0.42 0.42 0.42 0.43", "LAK, whole hole": "0.00 0.00 0.00 0.00 0.02 0.05 0.11 0.24 0.46 0.64 0.74 0.86 0.89 0.75 0.64 0.70 0.83 0.88 0.76 0.67 0.62 0.58 0.53 0.50 0.50 0.48 0.40 0.31 0.28 0.29 0.31 0.32 0.31 0.32 0.35 0.36 0.37 0.38 0.38 0.38 0.40"}, "peaks_in_eV_(and_Mb)": {"r²SCAN, whole hole": "533.8 (0.89), 536.4 (0.90)", "r²SCAN, half a hole": "533.8 (0.99), 536.7 (1.03), 542.9 (0.41)", "LAK, whole hole": "533.8 (0.90), 536.4 (0.88)"}, "edge_eV": {"r²SCAN, whole hole": 531.55, "r²SCAN, half a hole": 531.42, "LAK, whole hole": 531.52}, "mean_energy_eV": {"r²SCAN, whole hole": 538.36, "r²SCAN, half a hole": 538.5, "LAK, whole hole": 538.32}}, "absorption_with_the_defect": {"cross-section_in_Mb_at_every_0.5_eV_from_528_eV": {"r²SCAN, whole hole": "0.00 0.00 0.00 0.00 0.01 0.05 0.12 0.26 0.55 0.78 0.84 0.98 1.07 0.91 0.64 0.56 0.63 0.72 0.69 0.54 0.47 0.47 0.54 0.63 0.71 0.68 0.58 0.52 0.47 0.41 0.36 0.34 0.32 0.34 0.35 0.34 0.33 0.32 0.32 0.31 0.29", "r²SCAN, half a hole": "0.00 0.00 0.00 0.01 0.04 0.10 0.18 0.35 0.55 0.68 0.86 1.15 1.22 0.95 0.71 0.69 0.83 0.92 0.79 0.65 0.59 0.61 0.64 0.73 0.83 0.82 0.76 0.69 0.60 0.51 0.45 0.40 0.41 0.42 0.41 0.40 0.39 0.38 0.36 0.34 0.33", "LAK, whole hole": "0.00 0.00 0.00 0.00 0.02 0.06 0.14 0.29 0.59 0.78 0.85 1.00 1.05 0.85 0.61 0.55 0.62 0.69 0.63 0.50 0.44 0.45 0.51 0.60 0.67 0.65 0.55 0.50 0.45 0.40 0.35 0.33 0.32 0.34 0.35 0.34 0.33 0.32 0.32 0.31 0.29"}, "peaks_in_eV_(and_Mb)": {"r²SCAN, whole hole": "533.9 (1.07), 536.7 (0.73), 540.1 (0.71)", "r²SCAN, half a hole": "533.8 (1.24), 536.4 (0.92), 540.2 (0.84)", "LAK, whole hole": "533.8 (1.06), 536.6 (0.69), 540.1 (0.68)"}, "edge_eV": {"r²SCAN, whole hole": 531.47, "r²SCAN, half a hole": 531.25, "LAK, whole hole": 531.4}, "mean_energy_eV": {"r²SCAN, whole hole": 538.25, "r²SCAN, half a hole": 538.36, "LAK, whole hole": 538.2}}, "change_from_the_perfect_film_eV": {"edge": {"r²SCAN, whole hole": -0.08, "r²SCAN, half a hole": -0.17, "LAK, whole hole": -0.12}, "mean energy": {"r²SCAN, whole hole": -0.12, "r²SCAN, half a hole": -0.14, "LAK, whole hole": -0.13}}, "run_times": ["r²SCAN ground state, with core levels and field gradients, in VASP, 2 runs (167 to 168 atoms): 721 to 1,007 s each on 16 vCPUs (AMD EPYC).", "r²SCAN single point with a core hole, and its absorption at that density, in VASP, 2 runs (167 to 168 atoms): 1,443 to 5,070 s each on 16 vCPUs (AMD EPYC).", "r²SCAN single point with half a core hole, and its absorption at that density, in VASP, 2 runs (167 to 168 atoms): 2,165 to 2,294 s each on 16 vCPUs (AMD EPYC).", "LAK single point with a core hole, and its absorption at that density, in VASP, 2 runs (167 to 168 atoms): 2,498 to 2,902 s each on 16 vCPUs (AMD EPYC).", "LAK ground state, with core levels and field gradients, in VASP, 2 runs (167 to 168 atoms): 786 to 998 s each on 16 vCPUs (AMD EPYC)."]}